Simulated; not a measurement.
{"formula": "Na3Si17", "space_group": "Fd-3m", "property": "relaxed structure and ground state", "method": {"name": "r²SCAN", "program": "VASP 6.6.1", "in_general": "The crystal is relaxed with density functional theory in VASP, a plane-wave PAW code, using r²SCAN, a meta-GGA functional, with spin. DFT starts from a learned potential's guess (PET-MAD or PET-OMat) where that lies near the starting structure, and from the starting structure too where the guess goes far. A few collinear magnetic orders are tried wherever a moment survives, and the relaxation keeps the starting symmetry unless such an order lowers it. All this is at 0 K, for perfectly ordered crystals, without zero-point energy, spin–orbit coupling, a Hubbard U or long-range dispersion forces. VASP gives the energies, forces and stresses, and our own optimiser moves the atoms and the cell, with the stress corrected for the finite cutoff."}, "structure": {"origin_choice": 2, "cell": {"a": 14.706}, "sites": [["Na", "8a", 0.125, 0.125, 0.125], ["Na", "16d", 0.5, 0.5, 0.5], ["Si", "8b", 0.375, 0.375, 0.375], ["Si", "32e", 0.2822, 0.2822, 0.2822], ["Si", "96g", 0.0674, 0.0674, 0.8711]], "relaxed_in": "r²SCAN", "starting_structure": "a measured one from the Crystallography Open Database", "before_relaxation": {"space_group": "Fd-3m", "origin_choice": 2, "cell": {"a": 14.716}, "sites": [["Na", "8a", 0.125, 0.125, 0.125], ["Na", "16d", 0.5, 0.5, 0.5], ["Si", "8b", 0.375, 0.375, 0.375], ["Si", "32e", 0.282, 0.282, 0.282], ["Si", "96g", 0.0674, 0.0674, 0.8712]]}}, "values": {"volume_Å3_per_atom": 19.88, "density_g_per_cm3": 2.28, "formation_energy_eV_per_atom": 0.001, "cohesive_energy_eV_per_atom": 4.13, "band_gap_eV": 0.0, "magnetic_order": "none"}, "measured": ["Measured at an unlisted temperature: a = 14.716 Å (Stefanoski et al., Crystal Growth & Design, 2013; COD 4507227). The relaxed volume is 0.2% smaller. In the measured cell, the relaxed fractional coordinates put every atom within 0.01 Å of its measured place."], "notes_on_the_results": {"notes": ["Relaxed Na₃Si₁₇: space group Fd-3m, 40 atoms in the primitive cell, 19.88 Å³ per atom, 2.28 g/cm³", "Neighbours: Na1 has 28 Si (12 at 3.92 and 16 at 4.00 Å). Na2 has 20 Si (2 at 3.18, 6 at 3.27 and 12 at 3.37 Å). Si1 has 4 Si at 2.37 Å and 4 Na at 3.18 Å. Si2 has 4 Si at 2.37 Å and 3 Na at 3.27 Å. Si3 has 4 Si (2 at 2.36, 1 at 2.37 and 1 at 2.40 Å) and 2 Na at 3.37 Å [2 more Na at 3.92 to 4.00 Å].", "Formation energy: 0.001 eV per atom, from bcc Na (space group Im-3m) and Si (space group Fd-3m).", "Magnetism: no moments survive from a start with parallel spins.", "Band gap (r²SCAN): none, so it is a metal. Its Fermi level lies about 0.8 eV above a gap of about 1.0 eV, with 6 electrons between them for every 40 atoms. The density of states at the Fermi level, averaged over about 0.1 eV, is 0.28 per eV per atom."]}, "run_times": {"this_calculation": ["The learned potential PET-MAD, first guess at the structure, which DFT may not use (40 atoms): 10 s on 4 vCPUs (Intel Xeon).", "VASP, r²SCAN single point (40 atoms, 2×2×2 k-mesh, spin-polarised, light settings): 13 min on 4 vCPUs (AMD EPYC).", "The learned potential PET-OMat, finite-difference Hessian to precondition DFT's relaxation, 2 runs (40 atoms): 11 to 12 s each on 4 vCPUs.", "VASP, r²SCAN relaxation, 2 runs (40 atoms, 3 steps): 12 min (3×3×3 k-mesh) and 19 min (4×4×4 k-mesh) on 16 vCPUs.", "VASP, r²SCAN single point with band energies (40 atoms, 4×4×4 k-mesh, bands at 22 k-points): 12 min on 16 vCPUs (AMD EPYC).", "Together these used 12 vCPU-hours."]}}